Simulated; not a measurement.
{"material": "PdCoO₂ on AlP(001)", "family": "semiconductors under one contact", "design": {"semiconductor": "AlP", "face": "(001)", "contact": "PdCoO2"}, "name": "PdCoO₂ on AlP(001)", "semiconductor": "AlP", "semiconductor_face": "(001)", "contact": "PdCoO2", "contact_structure": "delafossite", "contact_space_group": "R-3m", "spin": "none, so any magnetic order is left out", "terminating_element": null, "segregated_element": null, "method": "Periodic cells of alternating semiconductor and contact, each with two interfaces and its own orientation of the contact, which takes the strain. The learned potential PET-MAD chose each cell's endings and arrangement. Our DFT code then relaxed all but the semiconductor's middle in r²SCAN (PAW, 480 eV). A barrier joins r²SCAN's Fermi level to the bulk's HSE06 band edges through the electrostatic potential in that middle, with spin–orbit coupling in the valence edge. It and the interface energy are means of the cell's two interfaces. The interface energy is against the bulk semiconductor and the strained contact, whose strain energy is the learned potential's, at the chemical potentials given, which are in the middle of any range that is left free, and against the pure element for any added atoms. That with no reservoir has each cell at the potentials that favour it least, of those that the two crystals allow. A relaxation has settled once its forces are under 0.12 eV/Å and the next step promises under 0.03 eV, or once they are under 0.35 eV/Å and two steps have gained under 0.03 eV.", "check_against_measurements": {"summary": "The calculated electron barriers were compared with 84 published values, for cleanly laid metals and a few silicides on 16 semiconductors, and their difference between two semiconductors under one contact was 0.42 eV off (root mean square), or 0.38 eV without two partly finished cases. Diamond, SiC, GaN and ZnO were then set aside, as their barriers had been 0.6 to 1.2 eV off in separate checks of changing the contact, and on the other eleven it was 0.30 eV off, against 0.58 eV for predicting none, with barriers that were 0.16 eV too low on average, and nearly 0.4 eV on ZnS, ZnTe and CdTe. The difference between two contacts on one III–V crystal was worse than predicting none, and so was that between two nitrides or other such compounds on Si or Ge. On Ge, counting a later comparison, six of the seven contacts that were calculated under 0.35 eV measure 0.49 to 0.60. The ordered alloys, InAs, GaSb, AlSb, AlP, BP, BAs, BeTe, CdSe, the polar faces of CdS, compound contacts on any of these but Si and Ge, hole barriers, interface energies and the effect of changing the face are unchecked.", "properties": {"electron barrier": {"bar": "missed, with an error in a change of 0.42 eV, against a bar of 0.40 and 1.50 for predicting no change, once two partly finished cases are counted", "least_change_taken_as_resolved": "0.45 eV"}}, "failed": {"a barrier's change between two contacts on one III–V crystal": "an error in a change of 0.22 eV, against a bar of 0.40 and 0.17 for predicting no change", "a barrier's change between two nitrides or other such compounds on Si or Ge": "an error in a change of 0.36 eV, against a bar of 0.40 and 0.26 for predicting no change"}}, "notes": ["every interface is clean and at 0 K; the search lets the outer 3 to 4 Å of each crystal mix, which for a reactive metal can take up most or all of the contact, as that may be only 11 Å thick", "the search is short and can miss the lowest arrangement, and the barriers have no image lowering or band bending", "the k-mesh is shifted to leave out the zone's centre, so states at a band's very edge aren't sampled; a negative barrier means that the Fermi level lies in the band, and its size is rough", "VASP supplied the band edges' small steps from the k-mesh to the true extrema, and the spin–orbit shift"], "caution": "Some of these results are doubtful; see the notes after them.", "electron_barrier_eV": 1.39, "hole_barrier_eV": 0.87, "hse06_band_gap_eV": 2.26, "interface_energy_J_per_m2": -3.05, "interface_energy_with_no_reservoir_J_per_m2": -0.67, "values_are": "means over the cells", "cells_without_a_result": 0, "barrier_standard_error_eV": 0.14, "barrier_standard_error_is": "from the 0.14 eV by which such a contact's cells usually scatter", "chemical_potentials_against_the_elements_eV": {"Al": -0.75, "P": -0.75, "Pd": -1.44, "Co": -1.44, "O": -0.72}, "cells": [{"contact_face": "(0001)", "contact_strains_percent": [2.5, -1.4], "area_angstrom2": 104.8, "formula": "Al63Co44O92P56Pd30", "electron_barrier_eV": 1.39, "hole_barrier_eV": 0.87, "interface_energy_J_per_m2": -3.05, "k_mesh": [4, 2, 1], "largest_force_eV_per_angstrom": 0.116, "relaxation_settled": true, "thickest_mixed_layer_angstrom": 3.3, "contact_atoms": 166, "contact_atoms_over_3.6_angstrom_from_the_semiconductors": 86, "structure_from_the_learned_potential": {"lattice_angstrom": [[3.869, 7.738, 0.0], [-11.608, 3.869, 0.0], [1.58, -1.062, 38.728]], "species": ["O", "O", "O", "O", "O", "O", "O", "O", "O", "O", "O", "O", "O", "O", "O", "Co", "Co", "Co", "Co", "Co", "Co", "Co", "Co", "Co", "Co", "Co", "Co", "Co", "Co", "Al", "O", "O", "O", "O", "O", "O", "O", "O", "O", "O", "O", "O", "O", "O", "O", "Al", "Al", "Al", "Al", "Al", "Al", "O", "P", "P", "P", "P", "P", "P", "P", "Al", "Al", "Al", "Al", "Al", "Al", "Al", "P", "P", "P", "P", "P", "P", "P", "Al", "Al", "Al", "Al", "Al", "Al", "Al", "P", "P", "P", "P", "P", "P", "P", "Al", "Al", "Al", "Al", "Al", "Al", "Al", "P", "P", "P", "P", "P", "P", "P", "Al", "Al", "Al", "Al", "Al", "Al", "Al", "P", "P", "P", "P", "P", "P", "P", "Al", "Al", "Al", "Al", "Al", "Al", "Al", "P", "P", "P", "P", "P", "P", "P", "Al", "Al", "Al", "Al", "Al", "Al", "Al", "P", "P", "P", "P", "P", "P", "P", "Al", "Al", "Al", "Al", "Al", "Al", "Al", "P", "P", "P", "P", "P", "P", "P", "O", "Al", "Al", "Al", "Al", "Al", "Al", "Al", "O", "O", "O", "O", "O", "O", "O", "O", "O", "O", "O", "O", "O", "O", "O", "Co", "Co", "Co", "Co", "Co", "Co", "Co", "Co", "Co", "Co", "Co", "Co", "Co", "Co", "Co", "O", "O", "O", "O", "O", "O", "O", "O", "O", "O", "O", "O", "O", "O", "O", "Pd", "Pd", "Pd", "Pd", "Pd", "Pd", "Pd", "Pd", "Pd", "Pd", "Pd", "Pd", "Pd", "Pd", "Pd", "O", "O", "O", "O", "O", "O", "O", "O", "O", "O", "O", "O", "O", "O", "O", "Co", "Co", "Co", "Co", "Co", "Co", "Co", "Co", "Co", "Co", "Co", "Co", "Co", "Co", "Co", "O", "O", "O", "O", "O", "O", "O", "O", "O", "O", "O", "O", "O", "O", "O", "Pd", "Pd", "Pd", "Pd", "Pd", "Pd", "Pd", "Pd", "Pd", "Pd", "Pd", "Pd", "Pd", "Pd", "Pd"], "cartesian_positions_angstrom": [[-0.757, 2.092, -15.139], [1.816, 7.176, -15.135], [-9.534, 6.137, -15.132], [-1.033, 6.963, -15.107], [-6.709, 6.426, -15.096], [-6.915, 11.287, -15.108], [-3.848, 6.72, -15.083], [-5.429, 9.026, -15.07], [-2.279, 4.394, -15.072], [-3.618, 1.851, -15.075], [-7.953, 3.836, -15.062], [-2.542, 9.326, -15.038], [-5.119, 4.12, -15.043], [0.583, 4.628, -15.041], [-8.262, 8.748, -15.032], [-0.712, 0.435, -14.254], [0.386, 7.934, -14.218], [-8.194, 7.066, -14.188], [-5.356, 7.38, -14.172], [0.611, 2.953, -14.198], [-0.919, 5.32, -14.179], [-2.496, 7.685, -14.162], [-9.456, 4.529, -14.156], [-4.056, 9.939, -14.141], [-6.899, 9.684, -14.141], [-3.758, 5.041, -14.141], [-6.605, 4.814, -14.14], [-2.239, 2.738, -14.125], [1.914, 5.604, -14.076], [-5.033, 2.519, -13.956], [-2.145, 1.096, -13.262], [0.639, 1.285, -13.218], [-8.105, 5.408, -13.17], [0.39, 6.327, -13.181], [-4.022, 8.237, -13.163], [-3.673, 3.455, -13.166], [3.31, 6.656, -13.138], [-0.764, 3.722, -13.099], [-6.913, 8.004, -13.079], [-5.141, 5.857, -13.07], [-6.605, 3.213, -13.055], [-1.087, 8.54, -13.05], [-2.347, 6.251, -12.827], [-9.45, 3.22, -12.661], [1.964, 3.968, -12.528], [-0.82, 7.029, -12.073], [-3.948, 6.736, -11.916], [-11.159, 3.761, -11.905], [-7.859, 3.741, -11.83], [-7.991, 7.749, -11.641], [0.311, 3.801, -11.651], [-3.668, 7.972, -10.658], [0.055, 1.838, -10.357], [-7.731, 5.699, -10.334], [-7.704, 9.681, -10.293], [-0.105, 5.755, -10.257], [-3.864, 2.769, -10.27], [-3.814, 9.56, -10.199], [-3.897, 5.038, -10.106], [-1.942, 2.107, -9.01], [1.938, 5.902, -8.967], [-9.665, 5.774, -8.93], [-5.833, 5.666, -8.875], [-5.704, 2.096, -8.895], [-5.799, 9.612, -8.886], [-2.001, 5.688, -8.824], [1.893, 7.839, -7.622], [-1.914, 7.761, -7.626], [1.956, 3.905, -7.603], [-5.777, 7.666, -7.558], [-9.695, 3.847, -7.537], [-1.86, 3.844, -7.405], [-5.878, 3.867, -7.381], [-0.043, 0.011, -6.197], [0.08, 3.872, -6.135], [-7.812, 3.865, -6.111], [-7.724, 7.733, -6.193], [-0.014, 7.742, -6.2], [-3.861, 3.865, -6.139], [-3.833, 7.741, -6.196], [0.0, 1.935, -4.788], [0.0, 5.804, -4.788], [-7.738, 5.804, -4.788], [-7.738, 9.673, -4.788], [-3.869, 1.935, -4.788], [-3.869, 5.804, -4.788], [-3.869, 9.673, -4.788], [-5.804, 9.673, -3.42], [-9.673, 5.804, -3.42], [-1.935, 9.673, -3.42], [-5.804, 5.804, -3.42], [1.935, 5.804, -3.42], [-1.935, 1.935, -3.42], [-1.935, 5.804, -3.42], [-9.673, 3.869, -2.052], [1.935, 3.869, -2.052], [-5.804, 3.869, -2.052], [-5.804, 7.738, -2.052], [1.935, 7.738, -2.052], [-1.935, 3.869, -2.052], [-1.935, 7.738, -2.052], [-3.869, 7.738, -0.684], [-7.738, 3.869, -0.684], [0.0, 7.738, -0.684], [-3.869, 3.869, -0.684], [-7.738, 7.738, -0.684], [0.0, 0.0, -0.684], [0.0, 3.869, -0.684], [-3.869, 9.673, 0.684], [-7.738, 5.804, 0.684], [-3.869, 1.935, 0.684], [-3.869, 5.804, 0.684], [-7.738, 9.673, 0.684], [0.0, 1.935, 0.684], [0.0, 5.804, 0.684], [-1.935, 5.804, 2.052], [-5.804, 1.935, 2.052], [1.935, 5.804, 2.052], [-1.935, 1.935, 2.052], [-5.804, 5.804, 2.052], [-5.804, 9.673, 2.052], [-9.673, 5.804, 2.052], [-1.935, 7.738, 3.42], [-5.804, 3.869, 3.42], [1.935, 7.738, 3.42], [-1.935, 3.869, 3.42], [-5.804, 7.738, 3.42], [-9.673, 3.869, 3.42], [1.935, 3.869, 3.42], [0.0, 3.869, 4.788], [0.0, 7.738, 4.788], [-7.738, 7.738, 4.788], [0.0, 0.0, 4.788], [-3.869, 3.869, 4.788], [-3.869, 7.738, 4.788], [-7.738, 3.869, 4.788], [-0.021, 5.799, 6.174], [-3.91, 1.921, 6.124], [-7.734, 9.681, 6.159], [0.039, 1.944, 6.168], [-3.884, 5.804, 6.157], [-3.871, 9.667, 6.131], [-7.737, 5.812, 6.161], [-1.953, 1.876, 7.431], [-5.834, 1.938, 7.526], [1.925, 5.824, 7.529], [-5.776, 9.639, 7.53], [-1.971, 5.863, 7.551], [-5.808, 5.822, 7.551], [-9.642, 5.823, 7.592], [-2.116, 3.81, 8.772], [-5.927, 3.878, 8.868], [-9.616, 3.836, 8.892], [-9.469, 7.792, 8.901], [-5.626, 7.723, 8.929], [1.941, 7.76, 8.905], [-1.918, 7.792, 8.956], [-0.729, 3.58, 9.523], [-7.684, 11.139, 10.157], [-4.016, 3.689, 10.208], [-7.569, 7.906, 10.251], [0.021, 8.279, 10.265], [-7.785, 3.632, 10.512], [-3.77, 7.939, 10.555], [0.522, 4.089, 10.629], [-7.274, 9.538, 10.943], [-4.349, 2.124, 11.045], [-3.844, 9.677, 11.331], [-3.633, 4.665, 11.686], [-7.901, 6.883, 11.734], [-6.518, 4.386, 11.735], [1.888, 5.161, 11.776], [3.405, 7.866, 11.758], [-9.124, 4.178, 11.774], [-5.013, 7.148, 11.823], [-0.676, 4.945, 11.815], [0.8, 2.721, 11.817], [0.47, 7.542, 11.825], [-2.431, 7.354, 11.849], [-1.978, 2.394, 11.88], [-8.213, 10.019, 12.671], [-5.07, 5.391, 12.731], [-3.477, 3.024, 12.736], [-2.26, 5.638, 12.751], [-10.701, 4.884, 12.761], [-1.954, 0.761, 12.788], [-7.872, 5.162, 12.808], [-5.305, 10.282, 12.804], [-9.448, 7.469, 12.822], [-6.342, 2.793, 12.811], [0.57, 5.911, 12.852], [-0.983, 8.242, 12.866], [-0.693, 3.311, 12.865], [-6.582, 7.766, 12.86], [-3.787, 7.975, 13.013], [-6.801, 10.948, 13.643], [-5.005, 3.731, 13.668], [-8.087, 8.431, 13.697], [-7.812, 3.495, 13.711], [-6.502, 6.104, 13.714], [-3.441, 1.417, 13.726], [-3.727, 6.27, 13.734], [-2.201, 4.008, 13.743], [-0.946, 6.594, 13.75], [1.997, 6.839, 13.739], [-0.573, 1.651, 13.739], [-9.351, 5.826, 13.736], [0.691, 4.278, 13.791], [-5.29, 8.706, 13.799], [-2.397, 8.96, 13.804], [-9.363, 5.824, 15.737], [-8.086, 8.417, 15.728], [0.693, 4.28, 15.771], [-2.162, 4.009, 15.748], [-6.798, 10.972, 15.699], [1.981, 6.849, 15.738], [-0.896, 6.594, 15.756], [-3.71, 6.311, 15.754], [-6.519, 6.093, 15.732], [-0.588, 1.678, 15.742], [-3.429, 1.432, 15.746], [-2.39, 8.939, 15.795], [-5.258, 8.68, 15.788], [-4.991, 3.748, 15.716], [-7.818, 3.498, 15.729], [-9.37, 5.829, 17.73], [-8.082, 8.402, 17.73], [0.687, 4.277, 17.754], [-2.143, 4.016, 17.745], [-6.793, 10.98, 17.707], [1.971, 6.855, 17.734], [-0.859, 6.599, 17.751], [-3.694, 6.343, 17.748], [-6.53, 6.085, 17.731], [-0.6, 1.703, 17.734], [-3.434, 1.439, 17.744], [-2.399, 8.917, 17.772], [-5.236, 8.658, 17.763], [-4.978, 3.755, 17.726], [-7.818, 3.496, 17.724], [-9.303, 4.184, 18.666], [-8.012, 6.766, 18.684], [0.759, 2.638, 18.69], [-2.076, 2.38, 18.696], [-6.724, 9.346, 18.682], [2.047, 5.218, 18.688], [-0.79, 4.959, 18.699], [-3.625, 4.7, 18.691], [-6.462, 4.442, 18.676], [3.337, 7.797, 18.672], [0.501, 7.54, 18.696], [-2.335, 7.28, 18.709], [-5.175, 7.022, 18.7], [-4.911, 2.124, 18.703], [-3.883, 9.604, 18.702], [-5.37, 10.293, 19.629], [-7.944, 5.123, 19.616], [-10.779, 4.862, 19.617], [-2.002, 0.741, 19.64], [-6.656, 7.709, 19.65], [-9.488, 7.448, 19.648], [-0.717, 3.321, 19.648], [-3.552, 3.067, 19.653], [-6.392, 2.813, 19.647], [-8.201, 10.035, 19.621], [0.571, 5.904, 19.639], [-2.271, 5.64, 19.649], [-5.108, 5.38, 19.636], [-0.971, 8.225, 19.663], [-3.816, 7.964, 19.656], [-9.471, 7.448, 21.645], [-8.207, 10.007, 21.605], [0.559, 5.899, 21.625], [-2.269, 5.653, 21.641], [-10.771, 4.878, 21.603], [-1.997, 0.757, 21.636], [-0.968, 8.238, 21.661], [-3.822, 7.964, 21.646], [-6.66, 7.703, 21.65], [-0.708, 3.33, 21.645], [-3.539, 3.075, 21.656], [-6.381, 2.796, 21.642], [-5.35, 10.26, 21.619], [-5.118, 5.372, 21.626], [-7.946, 5.103, 21.598]]}, "structure_relaxed_in_r2scan": {"lattice_angstrom": [[3.869, 7.738, 0.0], [-11.608, 3.869, 0.0], [1.599, -1.059, 38.763]], "species": ["O", "O", "O", "O", "O", "O", "O", "O", "O", "O", "O", "O", "O", "O", "O", "Co", "Co", "Co", "Co", "Co", "Co", "Co", "Co", "Co", "Co", "Co", "Co", "Co", "Co", "Al", "O", "O", "O", "O", "O", "O", "O", "O", "O", "O", "O", "O", "O", "O", "O", "Al", "Al", "Al", "Al", "Al", "Al", "O", "P", "P", "P", "P", "P", "P", "P", "Al", "Al", "Al", "Al", "Al", "Al", "Al", "P", "P", "P", "P", "P", "P", "P", "Al", "Al", "Al", "Al", "Al", "Al", "Al", "P", "P", "P", "P", "P", "P", "P", "Al", "Al", "Al", "Al", "Al", "Al", "Al", "P", "P", "P", "P", "P", "P", "P", "Al", "Al", "Al", "Al", "Al", "Al", "Al", "P", "P", "P", "P", "P", "P", "P", "Al", "Al", "Al", "Al", "Al", "Al", "Al", "P", "P", "P", "P", "P", "P", "P", "Al", "Al", "Al", "Al", "Al", "Al", "Al", "P", "P", "P", "P", "P", "P", "P", "Al", "Al", "Al", "Al", "Al", "Al", "Al", "P", "P", "P", "P", "P", "P", "P", "O", "Al", "Al", "Al", "Al", "Al", "Al", "Al", "O", "O", "O", "O", "O", "O", "O", "O", "O", "O", "O", "O", "O", "O", "O", "Co", "Co", "Co", "Co", "Co", "Co", "Co", "Co", "Co", "Co", "Co", "Co", "Co", "Co", "Co", "O", "O", "O", "O", "O", "O", "O", "O", "O", "O", "O", "O", "O", "O", "O", "Pd", "Pd", "Pd", "Pd", "Pd", "Pd", "Pd", "Pd", "Pd", "Pd", "Pd", "Pd", "Pd", "Pd", "Pd", "O", "O", "O", "O", "O", "O", "O", "O", "O", "O", "O", "O", "O", "O", "O", "Co", "Co", "Co", "Co", "Co", "Co", "Co", "Co", "Co", "Co", "Co", "Co", "Co", "Co", "Co", "O", "O", "O", "O", "O", "O", "O", "O", "O", "O", "O", "O", "O", "O", "O", "Pd", "Pd", "Pd", "Pd", "Pd", "Pd", "Pd", "Pd", "Pd", "Pd", "Pd", "Pd", "Pd", "Pd", "Pd"], "cartesian_positions_angstrom": [[-0.743, 2.094, -15.144], [1.825, 7.177, -15.149], [-9.529, 6.144, -15.127], [-1.031, 6.962, -15.117], [-6.714, 6.424, -15.095], [-6.91, 11.282, -15.115], [-3.842, 6.716, -15.09], [-5.428, 9.023, -15.068], [-2.278, 4.386, -15.079], [-3.616, 1.849, -15.092], [-7.952, 3.829, -15.07], [-2.555, 9.325, -15.046], [-5.124, 4.113, -15.051], [0.586, 4.625, -15.042], [-8.26, 8.748, -15.029], [-0.703, 0.434, -14.257], [0.395, 7.935, -14.229], [-8.193, 7.066, -14.166], [-5.346, 7.376, -14.169], [0.622, 2.954, -14.177], [-0.921, 5.325, -14.174], [-2.492, 7.681, -14.169], [-9.452, 4.526, -14.167], [-4.056, 9.937, -14.127], [-6.89, 9.688, -14.121], [-3.758, 5.029, -14.149], [-6.607, 4.809, -14.139], [-2.232, 2.735, -14.13], [1.917, 5.604, -14.07], [-5.028, 2.514, -13.965], [-2.138, 1.088, -13.268], [0.652, 1.262, -13.208], [-8.107, 5.387, -13.164], [0.389, 6.338, -13.185], [-4.013, 8.226, -13.163], [-3.665, 3.454, -13.173], [3.317, 6.662, -13.137], [-0.765, 3.722, -13.102], [-6.907, 8.003, -13.071], [-5.133, 5.852, -13.073], [-6.602, 3.204, -13.064], [-1.085, 8.539, -13.074], [-2.34, 6.263, -12.825], [-9.433, 3.18, -12.722], [1.96, 3.966, -12.554], [-0.806, 7.044, -12.06], [-3.944, 6.721, -11.902], [-11.178, 3.766, -11.887], [-7.856, 3.739, -11.829], [-7.992, 7.746, -11.629], [0.299, 3.805, -11.64], [-3.714, 7.965, -10.649], [0.054, 1.836, -10.346], [-7.732, 5.696, -10.323], [-7.696, 9.682, -10.294], [-0.104, 5.764, -10.245], [-3.87, 2.752, -10.277], [-3.821, 9.556, -10.208], [-3.895, 5.024, -10.106], [-1.959, 2.087, -8.99], [1.947, 5.903, -8.951], [-9.666, 5.775, -8.915], [-5.824, 5.675, -8.863], [-5.702, 2.082, -8.882], [-5.796, 9.623, -8.868], [-2.006, 5.692, -8.81], [1.896, 7.833, -7.608], [-1.922, 7.756, -7.617], [1.956, 3.906, -7.6], [-5.781, 7.668, -7.554], [-9.697, 3.852, -7.531], [-1.863, 3.838, -7.411], [-5.878, 3.865, -7.387], [-0.043, 0.011, -6.186], [0.076, 3.872, -6.135], [-7.81, 3.865, -6.109], [-7.727, 7.734, -6.185], [-0.017, 7.739, -6.192], [-3.863, 3.865, -6.137], [-3.84, 7.741, -6.187], [0.0, 1.935, -4.788], [0.0, 5.804, -4.788], [-7.738, 5.804, -4.788], [-7.738, 9.673, -4.788], [-3.869, 1.935, -4.788], [-3.869, 5.804, -4.788], [-3.869, 9.673, -4.788], [-5.804, 9.673, -3.42], [-9.673, 5.804, -3.42], [-1.935, 9.673, -3.42], [-5.804, 5.804, -3.42], [1.935, 5.804, -3.42], [-1.935, 1.935, -3.42], [-1.935, 5.804, -3.42], [-9.673, 3.869, -2.052], [1.935, 3.869, -2.052], [-5.804, 3.869, -2.052], [-5.804, 7.738, -2.052], [1.935, 7.738, -2.052], [-1.935, 3.869, -2.052], [-1.935, 7.738, -2.052], [-3.869, 7.738, -0.684], [-7.738, 3.869, -0.684], [0.0, 7.738, -0.684], [-3.869, 3.869, -0.684], [-7.738, 7.738, -0.684], [0.0, 0.0, -0.684], [0.0, 3.869, -0.684], [-3.869, 9.673, 0.684], [-7.738, 5.804, 0.684], [-3.869, 1.935, 0.684], [-3.869, 5.804, 0.684], [-7.738, 9.673, 0.684], [0.0, 1.935, 0.684], [0.0, 5.804, 0.684], [-1.935, 5.804, 2.052], [-5.804, 1.935, 2.052], [1.935, 5.804, 2.052], [-1.935, 1.935, 2.052], [-5.804, 5.804, 2.052], [-5.804, 9.673, 2.052], [-9.673, 5.804, 2.052], [-1.935, 7.738, 3.42], [-5.804, 3.869, 3.42], [1.935, 7.738, 3.42], [-1.935, 3.869, 3.42], [-5.804, 7.738, 3.42], [-9.673, 3.869, 3.42], [1.935, 3.869, 3.42], [0.0, 3.869, 4.788], [0.0, 7.738, 4.788], [-7.738, 7.738, 4.788], [0.0, 0.0, 4.788], [-3.869, 3.869, 4.788], [-3.869, 7.738, 4.788], [-7.738, 3.869, 4.788], [-0.025, 5.798, 6.179], [-3.907, 1.922, 6.128], [-7.74, 9.68, 6.162], [0.035, 1.943, 6.169], [-3.888, 5.804, 6.156], [-3.873, 9.666, 6.133], [-7.741, 5.811, 6.164], [-1.952, 1.881, 7.431], [-5.832, 1.936, 7.514], [1.918, 5.82, 7.528], [-5.782, 9.638, 7.52], [-1.978, 5.854, 7.544], [-5.81, 5.812, 7.544], [-9.648, 5.813, 7.584], [-2.116, 3.81, 8.793], [-5.941, 3.866, 8.878], [-9.622, 3.827, 8.898], [-9.457, 7.785, 8.899], [-5.618, 7.719, 8.932], [1.938, 7.761, 8.912], [-1.909, 7.79, 8.957], [-0.714, 3.63, 9.524], [-7.69, 11.121, 10.156], [-4.027, 3.678, 10.217], [-7.56, 7.906, 10.252], [0.024, 8.287, 10.262], [-7.796, 3.628, 10.504], [-3.764, 7.933, 10.524], [0.54, 4.1, 10.627], [-7.265, 9.534, 10.96], [-4.385, 2.12, 11.097], [-3.837, 9.664, 11.368], [-3.625, 4.658, 11.694], [-7.906, 6.879, 11.729], [-6.529, 4.387, 11.732], [1.881, 5.159, 11.772], [3.403, 7.866, 11.762], [-9.117, 4.178, 11.772], [-5.004, 7.14, 11.819], [-0.672, 4.942, 11.823], [0.798, 2.728, 11.816], [0.473, 7.542, 11.822], [-2.437, 7.346, 11.841], [-1.978, 2.396, 11.875], [-8.22, 10.033, 12.683], [-5.068, 5.392, 12.732], [-3.467, 3.029, 12.745], [-2.254, 5.642, 12.753], [-10.7, 4.884, 12.758], [-1.955, 0.769, 12.786], [-7.87, 5.156, 12.815], [-5.314, 10.272, 12.777], [-9.445, 7.473, 12.817], [-6.338, 2.798, 12.778], [0.571, 5.909, 12.857], [-0.978, 8.242, 12.845], [-0.689, 3.312, 12.864], [-6.576, 7.768, 12.833], [-3.786, 7.98, 12.987], [-6.798, 10.942, 13.636], [-5.003, 3.728, 13.661], [-8.075, 8.439, 13.689], [-7.796, 3.498, 13.733], [-6.493, 6.091, 13.723], [-3.445, 1.424, 13.728], [-3.718, 6.278, 13.74], [-2.194, 4.017, 13.749], [-0.946, 6.597, 13.761], [1.993, 6.849, 13.739], [-0.571, 1.654, 13.742], [-9.35, 5.828, 13.737], [0.696, 4.279, 13.796], [-5.291, 8.706, 13.785], [-2.393, 8.967, 13.789], [-9.365, 5.828, 15.743], [-8.082, 8.42, 15.727], [0.697, 4.284, 15.779], [-2.162, 4.014, 15.759], [-6.793, 10.974, 15.697], [1.984, 6.855, 15.744], [-0.9, 6.592, 15.766], [-3.708, 6.319, 15.757], [-6.512, 6.089, 15.738], [-0.585, 1.679, 15.748], [-3.429, 1.436, 15.75], [-2.388, 8.944, 15.788], [-5.261, 8.683, 15.78], [-4.99, 3.744, 15.718], [-7.801, 3.523, 15.735], [-9.364, 5.828, 17.74], [-8.077, 8.401, 17.735], [0.691, 4.278, 17.764], [-2.142, 4.017, 17.759], [-6.784, 10.982, 17.715], [1.975, 6.858, 17.741], [-0.858, 6.6, 17.765], [-3.691, 6.342, 17.759], [-6.525, 6.084, 17.743], [-0.596, 1.704, 17.744], [-3.431, 1.44, 17.754], [-2.396, 8.918, 17.775], [-5.232, 8.659, 17.764], [-4.975, 3.756, 17.738], [-7.812, 3.497, 17.743], [-9.294, 4.186, 18.684], [-8.005, 6.768, 18.697], [0.767, 2.64, 18.703], [-2.071, 2.382, 18.71], [-6.716, 9.347, 18.692], [2.055, 5.22, 18.698], [-0.785, 4.961, 18.715], [-3.621, 4.701, 18.708], [-6.456, 4.443, 18.696], [3.345, 7.799, 18.682], [0.507, 7.543, 18.71], [-2.332, 7.282, 18.724], [-5.17, 7.024, 18.713], [-4.906, 2.125, 18.715], [-3.877, 9.606, 18.714], [-5.361, 10.294, 19.648], [-7.936, 5.127, 19.642], [-10.771, 4.865, 19.634], [-1.994, 0.743, 19.656], [-6.651, 7.713, 19.666], [-9.479, 7.453, 19.662], [-0.709, 3.322, 19.667], [-3.546, 3.068, 19.672], [-6.384, 2.814, 19.666], [-8.192, 10.038, 19.632], [0.58, 5.906, 19.657], [-2.265, 5.643, 19.67], [-5.101, 5.384, 19.659], [-0.966, 8.228, 19.68], [-3.813, 7.966, 19.675], [-9.457, 7.452, 21.678], [-8.192, 10.023, 21.623], [0.568, 5.902, 21.647], [-2.256, 5.659, 21.666], [-10.753, 4.879, 21.628], [-1.981, 0.759, 21.654], [-0.97, 8.239, 21.683], [-3.817, 7.962, 21.672], [-6.657, 7.706, 21.683], [-0.692, 3.331, 21.666], [-3.529, 3.082, 21.678], [-6.366, 2.795, 21.668], [-5.332, 10.261, 21.642], [-5.107, 5.377, 21.658], [-7.933, 5.108, 21.631]]}}], "notes_on_the_results": {"notes": ["in its cell the two crystals have mixed, so the interface isn't abrupt: the barrier there is that of the mixed layer found, and not of the contact's own crystal and face, and the interface energy includes the heat of that reaction, as far as this thin cell and short search let it go", "the search could add or remove atoms at the chemical potentials given, as if from a reservoir, and the interface energy includes what that gained; had the two crystals been their only source, with pure elements left over, the same cells would give −0.67 J/m², or less if those elements reacted in turn"]}, "run_times": ["structure search with the learned potential PET-MAD, 3 runs (230 to 285 atoms): 940 to 2,233 s each on 16 vCPUs (AMD EPYC, Intel Xeon).", "r²SCAN relaxation in our DFT code (285 atoms): 640 s on 16 vCPUs (AMD EPYC).", "r²SCAN single point in our DFT code (285 atoms): 1,087 s on 60 vCPUs (Intel Xeon)."]}